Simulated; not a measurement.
{"formula": "HfPd6Au", "space_group": "P4/mmm", "property": "Bader charges", "method": {"name": "r²SCAN, with Bader's analysis of the density", "program": "our DFT code", "known_error": "In our tests on over 100 crystals, our DFT code's and VASP's mean charges of an element differed by 0.01 e in the median, and by about 0.3 e at most, in perchlorates, where our DFT code's match a calculation with all the electrons."}, "notes": ["A Bader charge is not an oxidation state: in a salt it's usually smaller, and in an alloy it also counts how the atoms share the space.", "Our own script averages the atoms' charges, and gives any maximum of the density on a bond between two like atoms of a non-metal or metalloid to those atoms.", "Electrons between the atoms, as in an electride, count as an atom's unless the density has a maximum there.", "The values leave out spin–orbit coupling."], "values": {"mean_charges_e": {"Hf": 1.88, "Pd": -0.28, "Au": -0.2}, "mean_basin_volumes_Å3": {"Hf": 12.3, "Pd": 16.0, "Au": 17.5}}, "structure": {"cell": {"a": 5.618, "c": 3.978}, "sites": [["Hf", "1a", 0, 0, 0], ["Pd", "2f", 0, 0.5, 0], ["Pd", "4k", 0.2471, 0.2471, 0.5], ["Au", "1c", 0.5, 0.5, 0]], "relaxed_in": "r²SCAN", "starting_structure": "a calculated one from the Alexandria database"}, "ground_state": {"method": "r²SCAN", "program": "our DFT code", "energy_above_hull_meV_per_atom": 3, "magnetic_order": "none"}, "run_times": {"this_property": ["Our DFT code, r²SCAN single point with Bader charges (8 atoms, 686 k-points): 27 s on 4 vCPUs (AMD EPYC)."]}}